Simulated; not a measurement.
{"material": "TiRu", "space_group": "Pm-3m (221)", "method": "Plane-wave PAW DFT in our DFT code, on a perfect, fully ordered crystal, which may really be disordered, or stable only at another pressure or temperature. The main method, r²SCAN, relaxed it at 0 K within its space group, and searched its primitive cell for a lower electronic or magnetic state. Its Fermi surface is in r²SCAN, PBEsol, LAK (the meta-GGA of Lebeda, Aschebrock and Kümmel), HSE06 and r²SCAN with spin–orbit coupling, all from that structure and any moments, with no further search. Spin–orbit coupling is left out unless it's named. The interpolated bands were cut into sheets at a row of energies, for a thermal mean at 295 K, and Chambers's formula was summed over the electrons' semiclassical orbits on them, without magnetic breakdown. Except in any section on phonons, the scattering isn't calculated. Every state is assumed to have either the same mean free path λ or the same relaxation time, whose size then cancels from the weak-field Hall coefficient.", "definitions": "The Hall tensor R is that of E = (R B) × J, and is negative for electrons. Its mean is a third of its trace. The Hall density is 1/|eR|, from that mean, and counts the carriers only for a single round pocket. ρλ is the resistivity times an equal path, and its mean is that of the mean conductivity. The Hall mobility is the size of the mean R over the mean resistivity, so in an anisotropic metal it mixes directions. It's left out where the anisotropy is extreme, or puts it above the mobility for every choice of axes. The ballistic conductance is per area of the named plane. x lies along a, y in the plane of a and b, and z at right angles to both.", "tests": "Our tests, as shares of a Hall tensor's largest component (or of 0.5e-10 m³/C, if that is more), for assumed scattering: in the main method, finer meshes and sheets moved about 4,000 metals' tensors at 0 K by a median 0.3%, about one in 100 by over 10%, and the worst by 56%. Our own sum over the triangles stands in for the orbits where the usual sheets failed, where ρλ differs over tenfold between directions, or where the tensors at 0 and 295 K lie very far apart. In PBEsol, VASP with BoltzTraP2 repeated 131 cells of up to 8 atoms within a median 2.5% for equal paths and 5% for equal times, though a tenth were over about 20% off, and the worst 73%. The finer settings moved the mean transverse magnetoresistance at 100 T nm by a median 0.3% of itself and up to 20%, where it's over 0.001%. HSE06's k-mesh is twice as coarse as the others', and neither it nor the phonons' meshes were tested.", "lab_check": "Our Hall coefficients missed their lab check, which was fixed beforehand for equal paths. In 15 nonmagnetic compounds at room temperature, two of them silicides and none an aluminide, the main method's differed from the measured ones by a median 59%, with one sign wrong, and 5 of 14 elements' signs were wrong too. For equal times the compounds' differed by 57%, with no sign wrong. With the phonons' own scattering they differed by 39%, with no sign wrong, in the 14 that gave a value. Most of the measurements are of films or were read off figures, and three doubtful ones were left out. Other studies of three of our worst misses, which we looked for only afterwards, differ from those used by up to tenfold and lie nearer to ours, so these figures may overstate our errors up to twofold.", "series": ["Crystals in Pm-3m with 1 Ru and 1 X in the primitive cell: Hall coefficients", "Crystals in Pm-3m with 1 Ti and 1 X in the primitive cell: Hall coefficients"], "doubts": ["Some of these results are doubtful; see the notes after them."], "with_the_phonons'_scattering": {"method": "The linearised Boltzmann equation was solved at 295 K, at each functional's own 0 K lattice and without spin–orbit coupling, with harmonic phonons and their couplings from density-functional perturbation theory. It leaves out thermal expansion, anharmonicity, defects and all other scattering. The mean free path is ρλ over the resistivity, averaged over three axes.", "by_method": {"r²SCAN": {"Hall_coefficient_1e-10_m3_C": 9.32, "resistivity_uohm_cm": 5.21, "mean_free_path_nm": 31.6, "Hall_mobility_cm2_V_s": 180.0, "cell_lengths_A": [3.066, 3.066, 3.066]}, "PBEsol": {"Hall_coefficient_1e-10_m3_C": 7.72, "resistivity_uohm_cm": 5.04, "mean_free_path_nm": 28.9, "Hall_mobility_cm2_V_s": 150.0, "cell_lengths_A": [3.046, 3.046, 3.046]}, "RPBE": {"Hall_coefficient_1e-10_m3_C": 9.2, "resistivity_uohm_cm": 5.78, "mean_free_path_nm": 28.2, "Hall_mobility_cm2_V_s": 160.0, "cell_lengths_A": [3.101, 3.101, 3.101]}}, "the_resistivity's_lab_check": "This method missed its lab check. At room temperature the main method differed from the measured phonon-limited resistivities of 10 compounds by a factor of 1.6 on average (7 too low). Studies of one compound can differ by 70%. It differed from 16 less certain values, most of which include defects' resistance, by a factor of 1.9 on average (15 too low)."}, "Hall_coefficient_at_295_K_for_assumed_scattering_1e-10_m3_C": {"r²SCAN": {"equal_mean_free_paths": 2.21, "equal_relaxation_times": 4.76}, "PBEsol": {"equal_mean_free_paths": 1.98, "equal_relaxation_times": 4.14}, "LAK": {"equal_mean_free_paths": 2.46, "equal_relaxation_times": 5.19}, "HSE06": {"equal_mean_free_paths": 3.28, "equal_relaxation_times": 7.33}, "r²SCAN with spin–orbit coupling": {"equal_mean_free_paths": 2.18, "equal_relaxation_times": 4.7}}, "its_mean_for_equal_paths": {"sign": "All 5 methods with a value have it positive, though they share that assumption.", "range_across_methods_1e-10_m3_C": 1.3, "as_percent_of_their_mean_size": 54.0}, "from_that_mean": {"r²SCAN": {"sign": "as of holes", "Hall_density_1e22_per_cm3": 2.82, "Hall_density_per_atom": 0.406, "Hall_mobility_for_each_nm_of_path_cm2_V_s": 1.34}, "PBEsol": {"sign": "as of holes", "Hall_density_1e22_per_cm3": 3.15, "Hall_density_per_atom": 0.455, "Hall_mobility_for_each_nm_of_path_cm2_V_s": 1.3}, "LAK": {"sign": "as of holes", "Hall_density_1e22_per_cm3": 2.54, "Hall_density_per_atom": 0.365, "Hall_mobility_for_each_nm_of_path_cm2_V_s": 1.38}, "HSE06": {"sign": "as of holes", "Hall_density_1e22_per_cm3": 1.9, "Hall_density_per_atom": 0.274, "Hall_mobility_for_each_nm_of_path_cm2_V_s": 1.5}, "r²SCAN with spin–orbit coupling": {"sign": "as of holes", "Hall_density_1e22_per_cm3": 2.87, "Hall_density_per_atom": 0.413, "Hall_mobility_for_each_nm_of_path_cm2_V_s": 1.31}}, "by_band_in_r²SCAN_for_equal_paths": {"about": "The bands near the Fermi level, upwards in energy, but for those with next to no part. Two that a screw axis sticks together on a face of the zone count as one.", "bands": [{"percent_of_the_conductivity": 16.0, "part_of_the_mean_Hall_coefficient_1e-10_m3_C": 2.29}, {"percent_of_the_conductivity": 40.3, "part_of_the_mean_Hall_coefficient_1e-10_m3_C": 3.27}, {"percent_of_the_conductivity": 43.7, "part_of_the_mean_Hall_coefficient_1e-10_m3_C": -3.35}]}, "magnetoresistance": {"about": "The rise of the resistivity in a field, in % and to no finer than 0.001, for equal paths. It depends only on the field times the path. A mean is over fields and currents along x, y and z. These values have no lab check.", "transverse_mean": {"r²SCAN": {"100 T nm": 0.49, "1000 T nm": 31.0}, "PBEsol": {"100 T nm": 0.48, "1000 T nm": 30.0}, "LAK": {"100 T nm": 0.49, "1000 T nm": 33.0}, "HSE06": {"100 T nm": 0.55, "1000 T nm": 39.0}, "r²SCAN with spin–orbit coupling": {"100 T nm": 0.48, "1000 T nm": 31.0}}, "longitudinal_mean": {"r²SCAN": {"100 T nm": 0.031, "1000 T nm": 0.67}, "PBEsol": {"100 T nm": 0.03, "1000 T nm": 0.69}, "LAK": {"100 T nm": 0.03, "1000 T nm": 0.62}, "HSE06": {"100 T nm": 0.029, "1000 T nm": 0.55}, "r²SCAN with spin–orbit coupling": {"100 T nm": 0.018, "1000 T nm": 0.49}}}, "Fermi_surface": {"r²SCAN": {"rho_lambda_1e-16_ohm_m2": 16.5, "mean_speed_1e5_m_s": 7.49, "ballistic_conductance_1e15_S_m2": {"(001)": 0.457, "(110)": 0.451, "(111)": 0.455}}, "PBEsol": {"rho_lambda_1e-16_ohm_m2": 15.2, "mean_speed_1e5_m_s": 7.19, "ballistic_conductance_1e15_S_m2": {"(001)": 0.495, "(110)": 0.489, "(111)": 0.493}}, "LAK": {"rho_lambda_1e-16_ohm_m2": 17.8, "mean_speed_1e5_m_s": 7.49, "ballistic_conductance_1e15_S_m2": {"(001)": 0.423, "(110)": 0.417, "(111)": 0.421}}, "HSE06": {"rho_lambda_1e-16_ohm_m2": 21.8, "mean_speed_1e5_m_s": 8.09, "ballistic_conductance_1e15_S_m2": {"(001)": 0.346, "(110)": 0.341, "(111)": 0.344}}, "r²SCAN with spin–orbit coupling": {"rho_lambda_1e-16_ohm_m2": 16.6, "mean_speed_1e5_m_s": 7.45, "ballistic_conductance_1e15_S_m2": {"(001)": 0.454, "(110)": 0.447, "(111)": 0.451}}}, "at_0_K": {"Hall_coefficient_1e-10_m3_C": {"r²SCAN": {"equal_mean_free_paths": 2.22, "equal_relaxation_times": 4.77}}, "largest_change_of_a_component_with_finer_meshes_and_sheets_in_r²SCAN": {"equal_mean_free_paths": {"1e-10_m3_C": 0.002, "percent_of_the_largest_component": 0.1}, "equal_relaxation_times": {"1e-10_m3_C": 0.005, "percent_of_the_largest_component": 0.1}}}, "copper_calculated_likewise": {"Hall_coefficient_at_295_K_1e-10_m3_C": {"with_the_phonons'_scattering": {"r²SCAN": -0.399, "PBEsol": -0.389, "RPBE": -0.477}, "equal_mean_free_paths": {"r²SCAN": -0.357, "PBEsol": -0.358, "LAK": -0.35, "HSE06": -0.375}, "equal_relaxation_times": {"r²SCAN": -0.452, "PBEsol": -0.453, "LAK": -0.444, "HSE06": -0.472}}, "transverse_magnetoresistance_at_100_T_nm_percent": {"r²SCAN": 0.027, "PBEsol": 0.027, "LAK": 0.027, "HSE06": 0.028}}, "structure_in_r²SCAN": {"conventional_cell": {"lengths_A": [3.0662, 3.0662, 3.0662], "angles_deg": [90.0, 90.0, 90.0]}, "primitive_vectors_A": [[3.0662, 0.0, 0.0], [0.0, 3.0662, 0.0], [0.0, 0.0, 3.0662]], "fractional_sites": [["Ti", 0.0, 0.0, 0.0], ["Ru", 0.5, 0.5, 0.5]]}, "notes_on_the_results": {"doubts": ["In r²SCAN its bands' parts of the mean Hall coefficient for equal paths nearly cancel, so unequal scattering could change even its sign."]}, "run_times": ["r²SCAN relaxation of the crystal, with a search for lower electronic states, in our DFT code (2 atoms): 28 s on 32 vCPUs (Intel Xeon).", "r²SCAN Fermi sheets at 295 K, with their orbits in a magnetic field, in our DFT code (2 atoms): 30 s on 16 vCPUs (Intel Xeon).", "r²SCAN Fermi sheets at 0 K, with their orbits in a magnetic field, in our DFT code, 2 runs (2 atoms): 5 to 11 s each on 16 vCPUs (AMD EPYC, Intel Xeon).", "PBEsol Fermi sheets at 295 K, with their orbits in a magnetic field, in our DFT code (2 atoms): 17 s on 16 vCPUs (Intel Xeon).", "LAK Fermi sheets at 295 K, with their orbits in a magnetic field, in our DFT code (2 atoms): 16 s on 16 vCPUs (Intel Xeon).", "HSE06 Fermi sheets at 295 K, with their orbits in a magnetic field, in our DFT code (2 atoms): 24 s on 16 vCPUs (Intel Xeon).", "r²SCAN with spin–orbit coupling Fermi sheets at 295 K, with their orbits in a magnetic field, in our DFT code (2 atoms): 26 s on 16 vCPUs (Intel Xeon).", "r²SCAN phonons and their Hall coefficient, in our DFT code (2 atoms): 167 s on 32 vCPUs (AMD EPYC 9755).", "PBEsol relaxation of the crystal, with a search for lower electronic states, in our DFT code (2 atoms): 19 s on 32 vCPUs (AMD EPYC 9755).", "PBEsol phonons and their Hall coefficient, in our DFT code (2 atoms): 66 s on 32 vCPUs (AMD EPYC).", "RPBE relaxation of the crystal, with a search for lower electronic states, in our DFT code (2 atoms): 13 s on 32 vCPUs (AMD EPYC).", "RPBE phonons and their Hall coefficient, in our DFT code (2 atoms): 88 s on 32 vCPUs (Intel Xeon)."]}